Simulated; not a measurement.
{"formula": "Co", "space_group": "P6_3/mmc", "property": "the elastic constants, and the bulk, shear and Young's moduli", "method": {"name": "small strains, starting from the crystal as relaxed in r²SCAN+rVV10", "program": "our DFT code", "run_in": "r²SCAN+rVV10", "as_run": ["Our DFT code strained the relaxed crystal, in r²SCAN+rVV10."], "in_general": "The cell is strained slightly along each independent direction, its atoms are relaxed, and the elastic constants are read from the stresses, in the ground state's own method and magnetic order. The moduli are Hill's means for a dense polycrystal at 0 K. They say how a perfect crystal gives at first, and nothing of when it yields or breaks. Our DFT code, VASP or ABINIT gives the forces and stresses, and our own scripts fit the constants to them. Outside our DFT code they also relax the atoms, and they correct VASP's stress for its cutoff."}, "notes": ["Our DFT code strained the relaxed crystal, in r²SCAN+rVV10."], "caution": "Some of these results are doubtful; see the notes after them.", "structure": {"cell": {"a": 2.464, "c": 4.004}, "sites": [["Co", "2c", "1/3", "2/3", 0.25]], "relaxed_in": "r²SCAN+rVV10", "starting_structure": "a measured one from the Crystallography Open Database"}, "values": {"bulk_modulus_in_GPa": null, "shear_modulus_in_GPa": null, "Young's_modulus_in_GPa": null}, "notes_on_the_results": {"notes": ["Stiffness: no reliable result. A strained cell lies 2.6 meV per atom lower than it would if its stress were linear in the strain, so the stresses give no reliable elastic constants. That can happen where a strain lets an open shell's orbitals or spins settle into another state, or where the crystal is near an instability.", "A linear fit to the stresses all the same gives, in GPa, C₁₁ = 399, C₁₂ = 193, C₁₃ = 130, C₃₃ = 419, C₄₄ = 89.3 (atoms relaxed under strains of about 2%, x along a and y in the plane of a and b). Hill's mean of those gives a bulk modulus of 236 GPa and a shear modulus of 105 GPa. These numbers may be far off, and don't count as results."]}, "run_times": {"this_calculation": ["Our DFT code, r²SCAN+rVV10 relaxation in a fixed cell for the elastic constants, 5 runs (2 atoms, 21,780 k-points, spin-polarised): from 13 s (1 step) to 12 min (12 steps) on 16 vCPUs, summing to 17 min."]}}